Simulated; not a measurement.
{"step": "Al(CH2CHCH2)(CH3)* → Al(CH3)* + CH2CHCH2*", "face": "IrAl(110)", "about": "Part of a network of reactions for the thermal atomic layer deposition of IrAl on itself. The slab was cut from the crystal at rev-vdW-DF2's lattice (a = 3.006 Å), and is 6.5 Å thick, with its lowest 50% of atoms held and Al and Ir outermost. In rev-vdW-DF2 it had the lowest surface energy, by only 1 to 3%, of 8 endings of 5 low-index faces that aren't polar, each in its smallest cell, at chemical potentials midway between those of the film's equilibria with its two neighbouring solids. In rev-vdW-DF2's tests of this slab with Cl, CO and an adatom, a finer k-mesh than the energies' moved an energy of adsorption by up to 0.04 eV (2.2%), a wider cell (where the site was the same) by 0.02 eV (1.0%), and more held layers by 0.08 eV (4.1%), where the percentages are of those energies' mean size.", "method": "Plane-wave PAW DFT in our DFT code. rev-vdW-DF2 made the structures and vibrations, from starts that learned potentials proposed, and r²SCAN+rVV10, optB88-vdW and RPBE are single points on those structures. optB88-vdW is close kin to rev-vdW-DF2, so their agreement shows little, and RPBE has no dispersion, so it binds large fragments too weakly. A star marks what is adsorbed. Each fragment is alone in its cell on a clean face, where a film that grows is crowded and rough. Energies are electronic, with no zero-point energy unless they say so. The slab is Al32Ir32, with its lowest 32 atoms held, in a cell of 1.02 nm² by 25 Å, with a dipole correction. Its k-mesh is 2×2 shifted for structures and 3×3 for energies, which are extrapolated from a Gaussian smearing of 0.2 eV. Each energy had a search for lower electronic states. rev-vdW-DF2's also tested for a magnet, and the other methods have spin only where it found one. Wavenumbers are with the slab held still, so by the reduced mass the stretch of a bond to one of its atoms is too low, by up to about half where that atom is much the lighter. Reactants and products are each at their lowest found, and apart, from runs that aren't among those timed here. Atoms count as bonded within 1.22 times the sum of their covalent radii plus 0.1 Å, and hollows of different stacking aren't told apart.", "search": "The learned potential PET-MAD began 32 scans, and refined the lowest, which it also tried at 24 other places. Another learned potential climbed from 32 copies of the lowest tops. DFT tried 2 of the lowest paths, and a lower one may exist. Moves between sites and conformers are taken to be faster than the step. One calculator jumped between all these structures, which is the likely cause of any warning on its trajectory's energy.", "known_errors": ["Against 15 barriers of small molecules on Ru, Rh, Ir and NiAl, derived from measurements (three are those of functionals that match molecular beams, one of them RPBE), the mean absolute error was 0.41 eV (46% of the mean size) in rev-vdW-DF2, 0.50 (55%) in r²SCAN+rVV10, 0.35 (39%) in optB88-vdW and 0.16 (18%) in RPBE. On average rev-vdW-DF2 put the 7 from the gas 0.56 eV (77%) too low, the 5 splittings on the surface 0.29 eV (31%) too low and the 3 recombinations 0.28 eV (22%) too high. In rev-vdW-DF2, 29 differences between them of over 0.2 eV (0.87 on average) were 58% off, and 86% had the right sign. So rev-vdW-DF2 missed our pass mark (0.2 eV and 25%, with differences under 50% off and 85% right in sign). RPBE met it. Trends between faces are barely tested. No measured case had a halogen, a precursor or a large ligand, or was on Mo or a silicide.", "In all 26 whole reactions that were checked against tabulated enthalpies (of metal halides, carbonyls and RuO₄), all four methods put the way from the gaseous precursor to the film too far uphill, by a mean 1.6 to 1.9 eV a molecule (47% to 57% of the mean size). Their spread doesn't show this error, and how it's shared among the steps is unknown.", "A random 162 steps were searched again on PET-MAD alone, about three times as hard and from another seed. In rev-vdW-DF2 its top was over 0.1 eV lower (about 14% of a typical barrier) in 24, and that much higher in 11. Only 10 of the lower ones were converged saddles that lead to the products, and those were at most 0.5 eV lower.", "As a test of the program alone, VASP made r²SCAN+rVV10 single points on the same structures for 1099 steps of smaller fragments without spin. Its barriers differed from our DFT code's by a mean 0.004 eV (0.6% of their mean size), and by at most 0.03."], "outcome": "The top is a saddle that was converged on DFT's forces, with a negative curvature along its mode. DFT relaxations from its two sides gave the structures before and after it. Those could stop at 0.05 eV/Å, so either may be a shelf and no true minimum.", "top_above_the_reactants_eV": {"rev-vdW-DF2": 0.23, "r²SCAN+rVV10": 0.23, "optB88-vdW": 0.26, "RPBE": 0.29, "range": "0.06 eV, 24% of their mean size (0.03 eV without RPBE)"}, "reaction_energy_eV": {"rev-vdW-DF2": -0.56, "r²SCAN+rVV10": -0.56, "optB88-vdW": -0.52, "RPBE": -0.64, "range": "0.12 eV, 21% of their mean size (0.04 eV without RPBE)", "signs": "agree"}, "rates": {"about": "By transition-state theory, at kT/h over the highest in free energy of the top and the two sides, with no tunnelling, diffusion or count of equivalent paths. Where two fragments meet, a constant is per site, and is to be multiplied by both coverages. The adsorbate's atoms vibrate harmonically on a rigid slab, with imaginary modes and those under 50 cm⁻¹ raised to that, which understates the entropy of what is loosely bound.", "°C": [200, 300, 400], "forward": {"rev-vdW-DF2_zero_point_change_to_the_top_eV": -0.02, "rev-vdW-DF2_prefactor_over_the_top_at_300_°C_per_s": "3.9e+12", "log10_rate_constant_per_s": {"rev-vdW-DF2": [10.3, 10.7, 11.0], "r²SCAN+rVV10": [10.4, 10.8, 11.1], "optB88-vdW": [10.1, 10.5, 10.9], "RPBE": [9.7, 10.3, 10.6], "range": [0.7, 0.5, 0.5], "range_without_RPBE": [0.3, 0.3, 0.2]}}, "backward": {"rev-vdW-DF2_zero_point_change_to_the_top_eV": -0.04, "rev-vdW-DF2_prefactor_over_the_top_at_300_°C_per_s": "5.9e+11", "log10_rate_constant_per_s": {"rev-vdW-DF2": [3.7, 5.2, 6.2], "r²SCAN+rVV10": [3.8, 5.2, 6.2], "optB88-vdW": [3.9, 5.3, 6.3], "RPBE": [2.3, 3.9, 5.1], "range": [1.6, 1.4, 1.2], "range_without_RPBE": [0.2, 0.1, 0.1]}}}, "in_rev-vdW-DF2": {"apart": {"Al(CH2CHCH2)(CH3)*": "Al to 2 Al and 2 Ir; C to 1 Ir (×2); C to 1 Al", "Al(CH3)*": "Al to 2 Al and 2 Ir", "CH2CHCH2*": "C to 1 Ir (×3)"}, "along_the_path": {"before": {"eV_against_the_top_on_the_structures_mesh": -0.25, "parting_Al1–C7_Å": 2.19, "bonded": "Al to 2 Al and 2 Ir; C to 1 Ir (×2); C to 1 Al"}, "top": {"eV_against_the_top_on_the_structures_mesh": 0.0, "parting_Al1–C7_Å": 2.94, "bonded": "Al to 2 Al and 2 Ir; C to 1 Ir (×2); C to 1 Al"}, "after": {"eV_against_the_top_on_the_structures_mesh": -0.7, "parting_Al1–C7_Å": 4.15, "bonded": "Al to 2 Al and 2 Ir; C to 1 Ir (×3)"}}, "at_the_top": {"bonds_to_the_slab_Å": {"Al1–Ir(s)": [2.47, 2.47], "Al1–Al(s)": [2.76, 2.91], "C2–Ir(s)": [2.21], "C5–Ir(s)": [2.23], "C7–Al(s)": [2.14]}, "own_bonds_Å": {"C2–C5": 1.43, "C5–C7": 1.49, "Al1–C10": 1.96}, "bader_charge_e": 0.55, "bader_charges_e": {"Al1": 1.97, "C2": -0.14, "C5": -0.1, "C7": -0.54, "C10": -0.73}, "work_function_eV": {"clean": 5.22, "with_it": 4.49}, "d_band_centre_of_the_bonded_atoms_when_clean_eV": -1.69, "largest_move_of_a_slab_atom_Å": 0.15, "wavenumbers_cm-1": "126i 79 94 118 125 160 174 185 264 303 376 439 476 523 631 636 655 800 884 918 959 961 1000 1145 1168 1171 1320 1381 1396 1399 1425 2841 2928 2930 2974 2987 3003 3015 3052", "structure_Å": "Al1 0.00 0.00 1.78; C2 3.07 -4.11 2.00; H3 4.09 -3.85 2.31; H4 2.75 -5.09 2.38; C5 2.09 -3.07 1.94; H6 1.08 -3.33 2.28; C7 2.44 -1.63 2.00; H8 3.53 -1.48 2.10; H9 1.98 -1.08 2.84; C10 -0.21 0.14 3.72; H11 -0.29 -0.85 4.20; H12 0.63 0.68 4.19; H13 -1.14 0.69 3.94; Al(s) -1.84 1.24 -0.09; Al(s) 1.75 -1.21 0.02; Ir(s) -0.90 -1.22 -0.17; Ir(s) 0.82 1.26 -0.18; Ir(s) 2.58 -3.77 -0.12"}}, "run_times": ["a search for a fragment's poses with the learned potential PET-MAD (77 atoms): 980 s on 16 vCPUs (Intel Xeon).", "a search for a step's saddles with the learned potential PET-MAD (77 atoms): 411 s on 16 vCPUs (AMD EPYC).", "rev-vdW-DF2 search for a saddle and its ends in our DFT code, with the learned potential PET-MAD choosing the steps (77 atoms): 407 s on 16 vCPUs (AMD EPYC).", "rev-vdW-DF2 relaxation of a slab in our DFT code (64 atoms): 18 s on 16 vCPUs (AMD EPYC).", "rev-vdW-DF2 single point on a slab in our DFT code, with a search for lower electronic states, 3 runs (64 to 77 atoms): 13 to 254 s each on 16 vCPUs (AMD EPYC).", "r²SCAN+rVV10 single point on a slab in our DFT code, with a search for lower electronic states, 2 runs (64 to 77 atoms): 79 to 92 s each on 16 vCPUs (AMD EPYC).", "optB88-vdW single point on a slab in our DFT code, with a search for lower electronic states, 2 runs (64 to 77 atoms): 30 to 43 s each on 16 vCPUs (AMD EPYC).", "RPBE single point on a slab in our DFT code, with a search for lower electronic states, 2 runs (64 to 77 atoms): 19 to 36 s each on 16 vCPUs (AMD EPYC).", "searches for saddles and their ends with a learned potential, and not DFT (77 atoms): 10 s on one shared H100.", "rev-vdW-DF2 force constants of an adsorbate by finite differences in our DFT code, 3 runs (77 atoms): 1,036 to 1,172 s each on 16 vCPUs (Intel Xeon)."]}